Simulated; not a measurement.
{"formula": "YHf2Zn9", "space_group": "R-3m", "property": "magnetic ground state among collinear orders", "method": {"name": "r²SCAN", "program": "dft", "known_error": "On metals with no moment on V to Ni or in an f shell in our tests, it told rightly whether a magnet has a net moment or is an antiferromagnet in 4 of 7, gave moments to 7 of 18 that have no magnetic order, and made weak magnets' moments several times too large. Its competing phases and elements may have used any of our builds. Put on one zero, their energies agreed within 0.13 meV per atom in nine of ten, but about one magnetic run in fifty ended in another state."}, "notes": ["The moments are spins alone, and a site's is that within a sphere whose radius is about 0.4 of its atom's shortest bond.", "The values with spin–orbit coupling rest on a further run, with no atom moved and the spins started along c. All the others leave it out.", "r²SCAN can give a metal moments that are too large, or that the real one lacks, and can choose the wrong order."], "caution": "Some of these results are doubtful; see the notes after them.", "structure": {"cell": {"a": 5.207, "c": 24.908}, "sites": [["Y", "3a", 0, 0, 0], ["Hf", "6c", 0, 0, 0.1446], ["Zn", "3b", 0, 0, 0.5], ["Zn", "6c", 0, 0, 0.3352], ["Zn", "18h", 0.1631, 0.8369, 0.2481]], "relaxed_in": "r²SCAN", "starting_structure": "a calculated one from the Alexandria database"}, "values": {"magnetic_order": "ferromagnetic", "kind_of_order_is_decided_in_this_method": true, "net_moment_μB_per_formula_unit": 1.79, "magnetisation_T": 0.11, "site_moments_μB": {"Y": 0.08, "Hf": 0.44}, "spin_polarisation_at_fermi_level_percent": -14, "with_spin_orbit": {"sizes_of_spin_moments_μB": {"Hf": 0.42}, "net_spin_moment_μB_per_formula_unit": 1.67}, "without_it_on_the_same_k_points": {"sizes_of_spin_moments_μB": {"Hf": 0.43}, "net_spin_moment_μB_per_formula_unit": 1.71}, "list_of_orders": [{"order": "parallel spins", "energy_meV_per_magnetic_atom": 0}, {"order": "spins opposed in none of the Hf–Hf pairs at 3.20 Å and all at 7.22 Å", "energy_meV_per_magnetic_atom": 10.1}, {"order": "spins opposed in 1/6 of the Hf–Hf pairs at 3.20 Å and all at 7.22 Å", "energy_meV_per_magnetic_atom": 15.6}, {"order": "spins opposed in 1/3 of the Hf–Hf pairs at 3.20 Å and all at 7.22 Å (0.3 μB on Hf)", "energy_meV_per_magnetic_atom": 22}]}, "ground_state": {"method": "r²SCAN", "program": "dft", "energy_above_hull_meV_per_atom": 0}, "notes_on_the_results": {"notes": ["By their coarse meshes of k-points, the list's energies can be several meV off.", "The polarisation is averaged over about 0.1 eV, and is negative since it favours the minority spin.", "This is the lowest state found from ten collinear starts. The list's distances and energies, per Hf, are from rougher runs with fewer k-points, on the structure relaxed from parallel spins. With the two compared states relaxed and with the full k-points, the best other state lies 12.6 meV per Hf higher. The list leaves out further states, from +23 up."]}}